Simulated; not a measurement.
{"what": "Modifying a surface, as before an etch: OH replaced by F, on hydroxylated rutile SnO₂(110), with 4.7 terminal OH and 4.7 bridging OH per nm²", "coverage": "6 exchanges in the cell, which is 4.7 per nm², or 1 for each (1×1) cell of the unreconstructed face", "series": "The coverage changes, through 1, 3, 6, 9 and 12 in the cell.", "method": "Plane-wave PAW DFT in our DFT code, with a smooth cutoff centred on 570 eV, a Γ-centred 2×2 mesh, a dipole correction, and Gaussian smearing of 0.02 eV, extrapolated to zero. Slabs and gases were relaxed in r²SCAN+rVV10. RPBE, rev-vdW-DF2 and HSE06 are single points on the r²SCAN+rVV10 structures and lattice, and of those only rev-vdW-DF2 has dispersion. The cell keeps the untreated lattice, so a modified layer can be strained. Energies have no zero-point, thermal or spin–orbit terms, and none is a barrier. Each slab's energy had a search for lower electronic states, spin-polarised ones included (a lighter one in HSE06). Each gas is the lowest of a few shapes, in each functional's own lowest spin, which needn't be the measured ground state.", "starting_surface": "Sn₄₈H₂₄O₁₀₈, over 128.8 Å². The slab was cut from the bulk crystal, with 4 trilayers, of which the lowest 2 are held. Water was split on it, at places that were sought with the learned potential PET-MAD and ranked in r²SCAN+rVV10. Its back has the same ending, which is held too. Binding on this face changes with the number of layers. On the bare slab, split water is bound about 0.1 eV (6%) more weakly than with five or six.", "search": "Basin hopping with short anneals, on the learned potentials PET-MAD-XS and PET-MAD-S (1.6), which have no spin, tried 11,810 structures, with the added atoms on the surface, in its bonds and beneath it. The lowest structures from other starting surfaces and with other added elements were also tried here, first on a learned potential. The surface's own atoms could move, but none was added or lost beyond the exchange, which fixes only the net composition. A structure didn't count if a molecule had come off (but for a hydride that hydrogen bonds hold), if two like added atoms had bonded, if one lay among the held atoms, or if it stood over 6 Å above the starting top. DFT calculated 16 of them and relaxed 7, with PET-MAD-S choosing the optimiser's steps. The lowest in this cell needn't be the real surface's form, nor one that it can reach.", "known_errors": "This surface's values haven't been checked against measurements. On elemental metals, r²SCAN+rVV10 overbound 14 measured adatoms by a mean 12% of their bonds (0.41 eV), and RPBE erred by 5%. Against nine measured enthalpies of reactions among main-group gases, the bare electronic energies were off by a mean 2% (0.16 eV) in r²SCAN+rVV10, 8% in RPBE, 5% in rev-vdW-DF2 and 2% in HSE06. Against four of tungsten's fluorides, which also lack spin–orbit coupling, r²SCAN+rVV10 overbound by a mean 7% (0.9 eV). Removal energies haven't been checked against measurements, and aren't etch rates. They can jump by several eV between coverages, with how well the hole heals. Of about 1,600 whose remaining atoms another calculation also reached, a fifth were over 10% lower with the rest in its lowest known form. RPBE's removal energies can be far below the others'. In one test each on Si, TiN and HfO₂, relaxing the slabs in RPBE at its own volume raised them by 1, 5 and 19% (up to 0.65 eV), which closed under a fifth of that difference. A second search, twice as hard and from another seed, ended over 0.05 eV a cell above or below the first in 3 of 78 plain overlayers, and in 33 of 76 rebuilt layers. Those 33 differed by a median 3% of the mean reaction energy (0.04 eV), and four by over 10%. On the same structures and one k-point, VASP differed from our DFT code by a mean 0.7% in both 173 reaction energies (0.01 eV) and 100 removal energies (0.03 eV).", "lowest_structure_in_r²SCAN+rVV10": "The added atoms lie on the surface, and break none of its back bonds.", "reaction_energies_eV (negative is downhill)": [{"reaction": "OH(surface) + HF(g) → F(surface) + H₂O(g)", "mean_from_the_starting_surface": {"r²SCAN+rVV10": -0.23, "RPBE": -0.31, "rev-vdW-DF2": -0.19, "HSE06": -0.25}, "methods_on_its_sign": "they agree", "mean_from_3_to_6_in_the_cell": {"r²SCAN+rVV10": -0.23, "RPBE": -0.3, "rev-vdW-DF2": -0.18, "HSE06": -0.25}}, {"reaction": "OH(surface) + 1/2 F₂(g) → F(surface) + 1/2 O₂(g) + 1/2 H₂(g)", "mean_from_the_starting_surface": {"r²SCAN+rVV10": -0.56, "RPBE": -0.65, "rev-vdW-DF2": -0.47, "HSE06": -0.54}, "methods_on_its_sign": "they agree"}], "taking_off_an_atom": {"about": "The energy to take one atom of the surface into the gas, alone or with ligands from within 5 Å. PET-MAD-S ranked up to 12 unlike atoms that have enough within that reach, mostly with only their own and the nearest others, and DFT relaxed what the easiest of those left behind. That had no further search, so each value is an upper bound on its reaction's energy in this cell. A lone atom was taken from a modified site. Bonds and moves are net changes, since a like atom can drop into the hole. Only these products were tried.", "from_this_surface": [{"leaves_as": "SnF₄(g)", "its_unpaired_electrons_in_r²SCAN+rVV10": 0, "energy_eV": {"r²SCAN+rVV10": 8.97, "RPBE": 5.19, "rev-vdW-DF2": 7.57, "HSE06": 7.49}, "methods_on_the_sign": "they agree", "bonds_cut": {"Sn–O": 6, "Sn–F": 4}, "its_ligands": "It had none of its 4 ligands, and took 4 from other atoms.", "atoms_tried": 1, "largest_move_of_the_rest_Å": 1.23}]}, "the_modified_layer": {"about": "All in r²SCAN+rVV10, as means over each group. For the surface's own atoms, two numbers are the values before and after the modification. Bonds are judged by distance. A back bond joins two of the starting surface's atoms, other than H and terminal groups, and counts as broken once it's 25% longer or another atom has gone into it. ICOHP (more negative for a stronger covalent bond, and not a bond energy) and the bond order ICOBI come from our DFT code's own, still provisional projection, and compare only between bonds of the same elements. Bader's charges are left out where their basins are in doubt. Löwdin's depend on the projection, and show only trends.", "added_atoms": [{"atoms": "6 F, bonded to 1 Sn", "height_over_those_Å": 1.88, "Bader_charge_e": -0.74, "Löwdin_charge_e": -0.53, "F–Sn": {"length_Å": 1.957, "ICOHP_eV": -5.31, "ICOBI": 0.5}}], "lowest_and_highest_added_atom_over_the_starting_top_Å": [-0.52, -0.52], "mean_distance_to_the_nearest_like_added_atom_Å": {"F": 3.2}, "the_surface's_atoms": [{"atoms": "6 Sn, bonded to 1 F of the added atoms", "rise_Å": -0.01, "Bader_charge_e": [2.6, 2.65], "change_of_Löwdin_charge_e": 0.07, "back_bonds_an_atom": {"before": 5.0, "kept": 5.0}, "kept_back_bonds": {"to": "O", "length_Å": [2.078, 2.075], "ICOHP_eV": [-4.54, -4.55], "ICOBI": [0.476, 0.481]}}], "broken_back_bonds_in_the_cell": 0}, "levels_eV": {"about": "The edges are the highest filled and lowest empty levels on the mesh, from the vacuum over the top face. The whole slab's are often states of its untreated back, so the upper half's take only levels with a third or more of their weight above about the starting slab's middle, and can jump by 1 eV or more as a level crosses that share. They are a thin slab's, which may be surface states, and aren't the bulk's ionisation energy or electron affinity.", "edges": {"r²SCAN+rVV10": {"before": {"whole_slab": [-7.49, -5.21], "upper_half": [-7.49, -5.21]}, "after": {"whole_slab": [-8.65, -6.36], "upper_half": [-8.79, -6.36]}}, "HSE06": {"before": {"whole_slab": [-8.39, -5.0], "upper_half": [-8.39, -5.0]}, "after": {"whole_slab": [-9.57, -6.18], "upper_half": [-9.72, -6.18]}}}, "rise_of_the_vacuum_level_over_the_held_atoms'_potential": {"r²SCAN+rVV10": 1.14, "RPBE": 1.11, "rev-vdW-DF2": 1.12, "HSE06": 1.16}}, "other_structures": {"others_that_r²SCAN+rVV10_relaxed_to_within_0.01_to_0.2_eV_a_cell": 1, "some_with_other_sites_or_bonds (which needn't be the next lowest)": [{"r²SCAN+rVV10_energy_above_this_one_eV_a_cell": 1.25, "added_atoms": "5 F bonded to 1 Sn; 1 F bonded to 3 Sn, with at least one of those over 0.6 Å above it. Broken bonds of the surface's own: 0."}]}, "structure": {"about": "Relaxed in r²SCAN+rVV10, in Cartesian Å, and without its 126 deepest atoms.", "cell": [[11.709, 0.0, 0.0], [4.018, 10.997, 0.0], [0.0, 0.0, 34.0]], "added": ["F 9.44 3.24 16.38", "F 5.59 8.74 16.38", "F 2.97 6.91 16.38", "F 6.82 1.41 16.38", "F 8.22 10.58 16.38", "F 12.06 5.08 16.38"], "others": ["H 4.58 10.20 16.26", "H 8.42 4.70 16.26", "H 11.04 6.53 16.26", "H 13.67 8.36 16.26", "H 5.80 2.86 16.26", "H 3.18 1.03 16.26", "O 13.16 9.08 15.80", "O 10.54 7.25 15.80", "O 4.08 10.91 15.80", "O 7.92 5.41 15.80", "O 2.68 1.75 15.80", "O 5.30 3.58 15.80", "O 9.20 0.80 14.66", "O 5.35 6.30 14.66", "O 10.59 9.96 14.66", "O 2.73 4.47 14.66", "O 7.97 8.13 14.66", "O 11.82 2.63 14.66", "Sn 7.13 0.97 14.50", "Sn 8.52 10.13 14.50", "Sn 9.75 2.80 14.50", "Sn 3.28 6.47 14.50", "Sn 12.37 4.64 14.50", "Sn 5.90 8.30 14.50", "Sn 14.39 10.12 14.44", "Sn 11.77 8.29 14.44", "Sn 9.15 6.45 14.44", "Sn 1.28 0.95 14.44", "Sn 3.90 2.79 14.44", "Sn 6.53 4.62 14.44", "O 3.85 8.45 14.26", "O 7.69 2.95 14.26", "O 5.07 1.12 14.26", "O 10.31 4.78 14.26", "O 12.93 6.62 14.26", "O 6.47 10.28 14.26", "O 13.01 9.31 13.16", "O 7.76 5.64 13.16", "O 10.38 7.47 13.16", "O 11.61 0.14 13.16", "O 5.14 3.81 13.16", "O 2.52 1.98 13.16"]}, "run_times": ["r²SCAN+rVV10 relaxation of the starting surface in our DFT code, with other functionals' single points (180 atoms): 3,320 s on 16 vCPUs (Intel Xeon).", "r²SCAN+rVV10 relaxations of a gas in our DFT code, with other functionals' single points, 6 runs (2 to 5 atoms): 29 to 1,851 s each on 8 vCPUs (AMD EPYC, Intel Xeon).", "r²SCAN+rVV10 relaxations with the treatment undone, in our DFT code (180 atoms): 939 s on 16 vCPUs (Intel Xeon).", "HSE06 single points in our DFT code, from r²SCAN+rVV10's states, 2 runs (174 to 180 atoms): 2,795 to 5,297 s each on 32 vCPUs (AMD EPYC 9755).", "basin hopping on the learned potentials PET-MAD-XS and PET-MAD-S (1.6), 2 runs (174 atoms): 2,249 to 3,774 s each on 16 vCPUs (AMD EPYC, Intel Xeon).", "r²SCAN+rVV10 relaxations of a coverage's candidates in our DFT code, with other functionals' single points (174 atoms): 2,690 s on 16 vCPUs (AMD EPYC).", "relaxations with a learned potential, and not DFT (174 atoms): 3 s on one shared H100.", "r²SCAN+rVV10 relaxations of the surfaces that products leave behind, in our DFT code, with other functionals' single points (169 atoms): 975 s on 16 vCPUs (AMD EPYC)."]}